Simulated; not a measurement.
{"formula": "Zr6Co2Ru", "space_group": "Immm", "property": "electric field gradients and quadrupole couplings", "method": {"name": "r²SCAN", "program": "dft", "known_error": "In our tests on 74 crystals, 83 quadrupole couplings of various elements lay typically 10% from the measured ones, and within 25% four times in five, though small ones can be far off."}, "notes": ["The gradients are for atoms at rest. Vzz is the tensor's principal value of largest size. A coupling is the size of eQVzz/h, for the isotope's tabulated quadrupole moment Q (Stone, IAEA, INDC(NDS)-0833, 2021). A site's number counts its element's sites in the structure's order.", "The remaining notes are on the crystal's structure and ground state.", "r²SCAN puts the magnetic metals Cr, Fe and Co too low in energy beside many of their compounds, so one that has been made can seem unstable, most of all where that element is among its competing phases."], "values": {"sites": {"Zr1": {"Vzz_1e21_V_per_m2": -4.19, "asymmetry": 0.04, "isotope": "91Zr", "quadrupole_coupling_size_MHz": 17.8, "highest_NQR_line_MHz": 5.34}, "Zr2": {"Vzz_1e21_V_per_m2": 6.62, "asymmetry": 0.21, "isotope": "91Zr", "quadrupole_coupling_size_MHz": 28.2, "highest_NQR_line_MHz": 8.38}, "Zr3": {"Vzz_1e21_V_per_m2": -9.15, "asymmetry": 0.45, "isotope": "91Zr", "quadrupole_coupling_size_MHz": 38.9, "highest_NQR_line_MHz": 11.3}, "Co1": {"Vzz_1e21_V_per_m2": -5.41, "asymmetry": 0.67, "Vzz_axis": "along b", "isotope": "59Co", "quadrupole_coupling_size_MHz": 54.9, "highest_NQR_line_MHz": 11.2}, "Co2": {"Vzz_1e21_V_per_m2": -4.53, "asymmetry": 0.39, "Vzz_axis": "along a", "isotope": "59Co", "quadrupole_coupling_size_MHz": 46.0, "highest_NQR_line_MHz": 9.71}, "Ru1": {"Vzz_1e21_V_per_m2": 8.45, "asymmetry": 0.43, "isotope": "101Ru", "quadrupole_coupling_size_MHz": 94.0, "highest_NQR_line_MHz": 27.3}, "Ru2": {"Vzz_1e21_V_per_m2": 3.46, "asymmetry": 0.58, "isotope": "101Ru", "quadrupole_coupling_size_MHz": 38.5, "highest_NQR_line_MHz": 10.9}}}, "structure": {"cell": {"a": 8.729, "b": 8.75, "c": 8.915}, "sites": [["Zr", "8l", 0, 0.1995, 0.1718], ["Zr", "8m", 0.3102, 0, 0.2394], ["Zr", "8n", 0.3207, 0.2872, 0], ["Co", "4e", 0.1532, 0, 0], ["Co", "4i", 0, 0, 0.3646], ["Ru", "2b", 0, 0.5, 0.5], ["Ru", "2d", 0.5, 0, 0.5]], "relaxed_in": "r²SCAN", "starting_structure": "a calculated one from the Alexandria database"}, "ground_state": {"method": "r²SCAN", "program": "dft", "energy_above_hull_meV_per_atom": 60, "magnetic_order": "none"}, "notes_on_the_results": {"notes": ["By Löwdin's projections, Co1's d orbitals hold 7.92 electrons, and dxy + dx²−y² − (dxz + dyz)/2 − dz² is 0.00, with z along the axis of Vzz; Co2's d orbitals hold 7.92 electrons, and dxy + dx²−y² − (dxz + dyz)/2 − dz² is 0.00, with z along the axis of Vzz. These counts move charge from anions to cations, so they compare only between sites with like neighbours, and to about 0.03 electron. A positive imbalance makes Vzz more positive, but uneven p orbitals, which aren't counted, often outweigh it.", "At Zr1, Zr2, Zr3, Ru1 and Ru2, a coarser mesh of k-points may change the gradient by up to a quarter, or by 0.04 × 10²¹ V/m² where it is small."]}, "run_times": {"this_property": ["r²SCAN single point with electric field gradients, 2 runs (18 atoms): 19 s (256 k-points) and 65 s (576 k-points) on 16 vCPUs (AMD EPYC).", "r²SCAN single point (18 atoms, 256 k-points): 21 s on 16 vCPUs (AMD EPYC).", "Together these used 28 vCPU-minutes."]}}